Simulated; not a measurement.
{"formula": "Rb2PaI5Cl", "space_group": "I4mm", "property": "Bader charges", "method": {"name": "r²SCAN+rVV10, with Bader's analysis of the density", "program": "our DFT code", "known_error": "In our tests on over 100 crystals, our DFT code's and VASP's mean charges of an element differed by 0.01 e in the median, and by about 0.3 e at most, in perchlorates, where our DFT code's match a calculation with all the electrons."}, "notes": ["A Bader charge is not an oxidation state: in a salt it's usually smaller, and in an alloy it also counts how the atoms share the space.", "Our own script averages the atoms' charges, and gives any maximum of the density on a bond between two like atoms of a non-metal or metalloid to those atoms.", "The values leave out spin–orbit coupling.", "The remaining notes are on the crystal's structure and ground state.", "Few compounds of Pa have been made, so a missing competing phase is likelier than usual.", "A partly filled 5f shell has several states in r²SCAN, and a calculation can end in one that is up to 0.1 eV per atom above the lowest, with another gap and another ranking of the magnetic orders.", "r²SCAN puts the filled 5f levels of protactinium too high and the empty ones too low, so the real gap may be much wider than r²SCAN's, as it was by 1.5 to 2 eV in our tests of three dioxides.", "With spin–orbit coupling a gap in r²SCAN+rVV10 is usually too narrow, so it needn't be nearer the real one than the gap without.", "r²SCAN+rVV10 can choose the wrong magnetic order, or give one to a crystal that really has none."], "caution": "The crystal's structure or ground state is in some doubt; see the notes after the results.", "structure": {"cell": {"a": 8.4, "c": 11.061}, "sites": [["Rb", "4b", 0, 0.5, 0], ["Pa", "2a", 0, 0, 0.243], ["I", "2a", 0, 0, 0.5135], ["I", "8c", 0.2552, 0.2552, 0.2534], ["Cl", "2a", 0, 0, 0.0084]], "relaxed_in": "r²SCAN+rVV10", "starting_structure": "a calculated one from the Alexandria database"}, "values": {"mean_charges_e": {"Rb": 0.88, "Pa": 2.16, "I": -0.64, "Cl": -0.7}, "mean_basin_volumes_Å3": {"Rb": 33.4, "Pa": 21.5, "I": 52.7, "Cl": 38.4}}, "ground_state": {"method": "r²SCAN+rVV10", "program": "our DFT code", "energy_above_hull_meV_per_atom": 29, "magnetic_order": "antiferromagnetic"}, "notes_on_the_results": {"notes": ["The remaining notes are on the crystal's structure and ground state.", "The ground state's moments on protactinium are the spins alone, without the orbital moments that spin–orbit coupling brings. The real moments on protactinium, and their order, may be quite different, or they may vanish.", "The spins lie 8.1 Å or more apart and hardly couple, so they would be paramagnetic at all but the lowest temperatures."]}, "run_times": {"this_property": ["Our DFT code, r²SCAN+rVV10 single point with Bader charges (18 atoms, 64 k-points, spin-polarised): 97 s on 16 vCPUs (Intel Xeon)."]}}